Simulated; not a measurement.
{"formula": "Zr2As", "space_group": "I4/mmm", "property": "optical response and colour of a metal", "method": {"name": "r²SCAN", "program": "dft", "known_error": "In our tests on 21 metals, its reflectance near 633 nm missed the measured one by 4 percentage points in the median, but by 19 to 28 in copper, TiN and AuAl₂, and in an earlier test by 38 in VN."}, "notes": ["The spectrum is that of independent particles, without local fields or spin–orbit coupling. The free electrons' damping isn't calculated, but taken as 0.1 eV. The transitions between bands are smeared by 0.1 eV, and their lifetimes, which would smooth peaks and dips, are left out.", "A reflectance is a flat surface's at normal incidence, and the colour is that of its mirror reflection in daylight. They and ε are means over polarisations. The film is free-standing and has that mean ε, and the sunlight is AM1.5G. The sphere is far smaller than the wavelength, and a value for a range is a mean over photon energy.", "The lowest plasmon is taken as the first energy at which ε₁ rises through zero with an ε₂ under 2, or under 5 if that zero is sharp. The strongest peak of energy loss can lie far higher. Over 8 eV ε₁ often grazes zero, so the plasmon can be many eV wide, and another zero could have counted. Its energy hasn't been tested against measurement."], "caution": "The crystal's structure or ground state is in some doubt; see the notes after the results.", "structure": {"cell": {"a": 3.942, "c": 15.228}, "sites": [["Zr", "4c", 0, 0.5, 0], ["Zr", "4e", 0, 0, 0.1793], ["As", "4e", 0, 0, 0.3621]], "relaxed_in": "r²SCAN", "starting_structure": "a calculated one from the Alexandria database"}, "values": {"unscreened_plasma_energy_of_free_electrons_eV": 3.93, "least_unscreened_plasma_energy_over_polarisations_eV": 2.83, "polarisation_of_plasmon_and_onset": "across c", "lowest_plasmon_eV": 18.34, "interband_onset_eV": null, "reflectance_percent": {"450 nm": 47, "550 nm": 53, "633 nm": 59, "650 nm": 60}, "permittivity_at_633_nm": {"ε1": -5.0, "ε2": 21}, "interband_ε2": {"0.5 eV": 72, "0.75 eV": 39, "1 eV": 35, "1.25 eV": 29, "1.5 eV": 27, "2 eV": 19, "3 eV": 11, "5 eV": 11}, "plasmonic_quality_−ε1/ε2_at_633_nm": 0.24, "colour_CIELAB": {"L*": 78, "a*": 4, "b*": 7, "C*": 8}, "sunlight_absorbed_by_an_opaque_piece_percent": 41, "daylight_through_a_10_nm_film_percent": 27, "width_of_hyperbolic_range_eV": 0.0, "absorption_of_a_small_sphere_in_water_um2_per_um3": {"400 to 700 nm": 18, "700 to 1350 nm": 4.8}, "mean_interband_ε2_from_800_to_2500_nm": 37}, "ground_state": {"method": "r²SCAN", "program": "dft", "energy_above_hull_meV_per_atom": 43, "magnetic_order": "none"}, "notes_on_the_results": {"notes": ["The free electrons' plasma energy is 3.93 eV (4.4 across c and 2.8 along c). The plasmon is given for light polarised across c, where the crystal conducts best. That polarisation's ε₁ first rises through zero at 2.45 eV, but with an ε₂ of 12 that is too damped to count as a plasmon. The lowest zero that is sharp, or has little loss, is the plasmon at 18.34 eV.", "Up to 8 eV, the mean ε₂ of the transitions between bands has a local peak of 13 at 5.8 eV. For light polarised across c, the ε₂ of the transitions between bands is already over 1 at 0.3 eV, the lowest energy that is looked at, so no onset is given. A clear window, in which it stays under 1 just above the plasmon, is looked for only where the plasmon lies under 5 eV.", "The absorption of a small sphere of it in water has no strong, clear peak between 0.5 and 5 eV, but rises to 39 μm² per μm³ by 5 eV. The sphere's plasmon needs ε₁ near −3.5 and a small ε₂.", "From 0.70 eV to 1.71 eV, ε₁ is negative for one polarisation and positive for another, and that is the widest of several such stretches. But to count as hyperbolic it has to be larger in size than ε₂ in both, and no such range is 0.05 eV wide. Within that stretch it comes nearest at 0.91 eV, where ε is −15 + 40i across c and 12 + 32i along c.", "The remaining notes are on the crystal's structure and ground state.", "Another structure of this formula, one built by analogy with a form of Hf₂As, in space group Pnnm, lies 41 meV per atom below the crystal."]}, "run_times": {"this_property": ["r²SCAN single point with independent-particle optics (6 atoms, 512 k-points, 96 bands, k·p interpolation between the k-points): 89 s on 4 vCPUs (Intel Xeon)."]}}